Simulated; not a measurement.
{"formula": "SrMnCoAs2", "space_group": "I-4m2", "property": "orbital make-up of the electronic states", "method": {"name": "r²SCAN, with Löwdin's projections of the states", "program": "our DFT code", "known_error": "In our tests on 61 crystals, our DFT code and VASP agreed within 0.05 eV on a centre and 1 point on a share nine times in ten, but another choice of orbitals often changes a share by 10 to 60% of itself, and typically moves a centre by 0.1 eV, or by 0.3 for an early metal's d and 0.7 for a metal's p."}, "notes": ["Our DFT code projects the states on free atoms' orbitals, made orthogonal by Löwdin's method, and our own script averages over energy, so counts and shares are approximate.", "A shell's centre is the mean energy of the middle 80% of its filled states, over all its element's atoms, and its marks are the means around their 10% and 90% points. Its count includes its share of the bonds, so a formally empty shell has one too.", "Energies are from the Fermi level, and states are counted down to −12 eV, or −17 for As 4s and As 4p. A shell may have gaps between its marks, so its centre is a mean and needn't be a level. Weight in a distant band can pull a mark far out, and the centre too.", "Densities of states are of both spins, and are converged to about 5%, except beside narrow peaks and in dips. Those at the Fermi level are averaged over about 0.1 eV, so beside a steep edge they take in its tail.", "The rest of the states lies in shells that aren't named, such as most elements' outer s, or in no orbital, as between the atoms. Most metals' empty p shells aren't projected on, so their neighbours' counts and shares take in part of that weight.", "The empty d shell of Sr is projected on for the shares, and not for the counts.", "The d shell of Sr is wide enough to take in part of the neighbours' states, so its weight at the Fermi level can be too high.", "The remaining notes are on the crystal's structure and ground state.", "r²SCAN puts the magnetic metals Cr, Fe and Co too low in energy beside many of their compounds, so one that has been made can seem unstable, most of all where that element is among its competing phases.", "r²SCAN can give a metal moments that are too large, or that the real one lacks, and can choose the wrong order."], "caution": "The crystal's structure or ground state is in some doubt; see the notes after the results.", "values": {"filled_shells": {"Mn 3d": {"electrons_per_atom": 5.6, "centre_eV": -2.97, "lower_mark_eV": -4.6, "upper_mark_eV": -1.0}, "Co 3d": {"electrons_per_atom": 7.7, "centre_eV": -2.49, "lower_mark_eV": -4.3, "upper_mark_eV": -0.7}, "As 4s": {"electrons_per_atom": 1.7, "centre_eV": -11.31, "lower_mark_eV": -12.0, "upper_mark_eV": -7.6}, "As 4p": {"electrons_per_atom": 4.4, "centre_eV": -3.25, "lower_mark_eV": -5.1, "upper_mark_eV": -0.9}}, "states_at_the_fermi_level_per_eV_per_atom": 0.13, "mean_states_per_eV_per_atom_in_ranges_from_the_fermi_level": {"−1.5 to 0 eV": 0.69, "−0.3 to 0 eV": 0.47, "0 to 0.3 eV": 0.089, "0 to 1.5 eV": 0.51}, "shares_at_the_fermi_level_percent": {"Co 3d": 41, "As 4p": 31, "Mn 3d": 17, "Sr 4d": 5, "As 4s": 1, "the rest": 5}, "states_at_the_fermi_level_per_eV_per_atom_of_its_element": {"Sr 4d": 0.036, "Mn 3d": 0.11, "Co 3d": 0.28, "As 4s": 0.004, "As 4p": 0.1}}, "structure": {"cell": {"a": 3.995, "c": 12.791}, "sites": [["Sr", "2a", 0, 0, 0], ["Mn", "2c", 0, 0.5, 0.25], ["Co", "2d", 0, 0.5, 0.75], ["As", "4e", 0, 0, 0.3625]], "relaxed_in": "r²SCAN", "starting_structure": "a calculated one from the Open Quantum Materials Database"}, "ground_state": {"method": "r²SCAN", "program": "our DFT code", "energy_above_hull_meV_per_atom": 47, "magnetic_order": "antiferromagnetic"}, "notes_on_the_results": {"notes": ["Within 1.5 eV of the Fermi level the density of states, per eV and atom and averaged over about 0.1 eV, is highest (1.05) at −1.00 eV. Within 1.5 eV of the Fermi level it is lowest (0.080) at +0.10 eV.", "The remaining notes are on the crystal's structure and ground state.", "In its magnetic order, a distortion strains the crystal by up to 1.3% and shifts atoms by up to 0.08 Å, which is averaged out in the structure that is given.", "The ground state's bands, in r²SCAN, touch or overlap only slightly, and that functional can close a real gap."]}, "run_times": {"this_property": ["Our DFT code, r²SCAN single point with density of states, 2 runs (20 atoms, 196 k-points, 1,014-point k-mesh for the density of states, spin-polarised): 5.2 to 5.4 min each on 16 vCPUs (AMD EPYC).", "Of these, the runs added for the analysis of the shells (methods run: r²SCAN) used 87 vCPU-minutes.", "Of these, the runs added for the analysis of the Fermi level (methods run: r²SCAN) used 82 vCPU-minutes.", "A calculation may also rest on runs that weren't added for it."]}}